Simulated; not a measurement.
{"about": "The threshold displacement energy is the least kinetic energy that one atom of a crystal has to be given for a defect to be left behind. It decides which ions and electrons damage the crystal in plasma etching, ion implantation and electron microscopy, and it depends strongly on the direction of the kick. This record gathers one atom's thresholds in all the directions that were calculated, each of which has a record of its own. Simulators of implantation and radiation damage take the mean over directions. The damage may be among any of the crystal's elements, and not only the struck one.", "case": "As, bonded to 4 Al, in AlAs (zinc blende structure)", "method": "Born–Oppenheimer molecular dynamics in r²SCAN, in VASP (plane waves to 300 eV, the PAW files Al, As, one mean-value k-point, no spin, and Gaussian smearing of 0.1 eV), in a cell of 144 atoms at the lattice constants of r²SCAN. One atom of the relaxed crystal is given the kick, and our own velocity Verlet integrator moves the atoms on VASP's forces. Friction on the half of the atoms that lie farthest from the kick stands in for the rest of the crystal. A trajectory ends once every atom is back on a site of its own element, though not necessarily its first one, or once the damage has stopped changing. What is left is then relaxed, and counts as damage if an atom is still out of place and the cell lies over 0.5 eV above the perfect one. The kick is raised in strides of 20%, or more while no atom gets far, and the first stride that leaves damage is halved. Where an atom first went over 1.8 bonds and came back, at under two thirds of the threshold, the kicks 9.5% on either side are tried too.", "limits": "The nuclei are classical and start at rest, with no thermal or zero-point motion, which would blur the threshold. The electrons stay in their lowest state without spin, so excited states and doping play no part. The cell as a whole is neutral, though a vacancy and an interstitial in it can take opposite charges. Damage counts as lasting if it's still there at the end, however small the barrier to its healing, so much of it may not survive at room temperature. A stronger kick doesn't always leave more damage, and a narrow window of damage can be missed between the kicks that were tried, or below them.", "tests_of_the_method": "The cell's size, the friction and the rules for ending a trajectory were tested without DFT, on 180 thresholds in eight classical models of Si, diamond, SiC, GaN, CdTe, quartz and MgO, against longer runs in cells of about 4,000 atoms with no friction, and with the damage relaxed in both. Of the thresholds for any damage, 60% were the same and 86% within 20%, but 8% differed by over a factor of 1.5, and those for a vacancy and an interstitial did about as well. In the same models a search in steps of 9.5% found a lower window of damage in a tenth of the cases, a median 30% lower. The PAW files' errors at short range are from two free atoms' energy in r²SCAN, in VASP at 400 eV, less that with all electrons, in PySCF. Of 24 relaxed vacancy–interstitial pairs that were drawn at random (in Al2O3, AlN, GaAs, Ge, MgO, Si3N4, SiC, SiGe, SiO2), and run for 0.5 ps at about 250 K, 24 lasted. ", "lab_check": "In tetrahedral semiconductors this method passed its check against measurements. It sets r²SCAN's least threshold for a vacancy and an interstitial, over 10 to 16 directions, against one study's least threshold for each atom, as measured by irradiation with electrons: Si in Si, 10.4 against 12.9 eV (−19%, Loferski and Rappaport, Phys. Rev. 111, 432 (1958)); Ge in Ge, 9.52 against 14.5 eV (−34%, Loferski and Rappaport, Phys. Rev. 111, 432 (1958)); C in diamond, 31.1 against 35 eV (−11%, Phys. Rev. B 14, 3690 (1976)); C in SiC (3C), 18 against 21 eV (−14%, Limoge, C. R. Physique 9, 370 (2008)); As in GaAs, 10.4 against 10 eV (+4%, Barry et al., IEEE Trans. Nucl. Sci. 37, 1726 (1990)); P in InP, 10.4 against 8 eV (+30%, Massarani and Bourgoin, Phys. Rev. B 34, 2470 (1986)); Ga in GaN, 23.7 against 19 eV (+25%, IEEE Trans. Nucl. Sci. (2002)). The median error is 19%, against a pass mark of 25%. Of the 13 pairs whose measured values differ by a factor of 1.5 or more, 11 are in the right order, against a mark of 80%, and the error in their log ratios is 32% of those ratios' size, against a mark of 50%. Our rule for an empty site was changed after InP's first results had been seen. That is 7 of the 14 atoms that were planned, and the rest were left out for their cost and their little use in chips. Indium in InP wasn't among them, as its two measurements disagree (3 to 4 eV, and 6.7), but our 10.4 eV is at least 55% over both, and with 6.7 the pairs' order would just miss its mark. Our damage may be among any element and has to last only a picosecond or less, whereas a measurement is put down to one element, and sees only defects that last far longer.", "crystal_in_r²SCAN": {"name": "AlAs (zinc blende structure)", "axes_in_which_directions_are_indexed_Å": {"a": [5.676, 0.0, 0.0], "b": [0.0, 5.676, 0.0], "c": [0.0, 0.0, 5.676]}, "volume_per_atom_Å³": 22.86, "masses_Da": {"Al": 26.98, "As": 74.92}, "shortest_distance_between_the_supercell's_images_Å": 16.5, "the_struck_atom's_bonds_Å": {"Al": [2.46, 2.46, 2.46, 2.46]}, "the_struck_atom's_Bader_charge": -1.98, "mean_Bader_charges": {"Al": 1.98, "As": -1.98}}, "threshold_in_r²SCAN_for_any_lasting_damage": {"least_found": {"eV": 11.4, "direction": "about 3° off [−1 −1 −1], 3° from pointing at a bonded neighbour", "note": "The site that is emptied is one of Al."}, "mean_over_random_directions": {"eV": 22.9, "standard_error_eV": 4.8, "standard_error_as_percent": 21, "directions": 6, "note": "In 1 of its 6 directions, the kick empties a site of another element, and none of As."}}, "threshold_in_r²SCAN_for_a_vacancy_and_an_interstitial": {"least_found": {"eV": 11.4, "direction": "about 3° off [−1 −1 −1], 3° from pointing at a bonded neighbour", "note": "The site that is emptied is one of Al."}, "mean_over_random_directions": {"eV": 22.9, "standard_error_eV": 4.8, "standard_error_as_percent": 21, "directions": 6, "note": "In 1 of its 6 directions, the kick empties a site of another element, and none of As."}}, "by_direction_in_r²SCAN": [{"direction": "about 3° off [1 0 0], 52° from pointing at a bonded neighbour", "unit_vector": [0.999, 0.005, -0.052], "for_any_lasting_damage_eV": 13.7, "for_a_vacancy_and_an_interstitial_eV": 13.7, "note": "In this direction the damage was watched three times as long as in others, since that of one kick had healed, or seemed to change, after the usual time."}, {"direction": "about 3° off [1 1 1], 68° from pointing at a bonded neighbour", "unit_vector": [0.613, 0.577, 0.539], "for_any_lasting_damage_eV": 13.7, "for_a_vacancy_and_an_interstitial_eV": 16.4, "notes_on_the_results": {"doubts": ["The damage at 14.3 eV lies in a narrow window, since the next stronger kick that was tried, 15.7 eV, left none."]}}, {"direction": "about 3° off [−1 −1 −1], 3° from pointing at a bonded neighbour", "unit_vector": [-0.535, -0.607, -0.587], "for_any_lasting_damage_eV": 11.4, "for_a_vacancy_and_an_interstitial_eV": 11.4, "note": "The site that is emptied is one of Al."}, {"direction": "about 3° off [1 1 0], 33° from pointing at a bonded neighbour", "unit_vector": [0.73, 0.683, -0.04], "for_any_lasting_damage_eV": 31.1, "for_a_vacancy_and_an_interstitial_eV": 31.1, "note": "The site that is emptied is one of Al."}, {"direction": "random direction 1, along [−0.2 −1 −0.57], 29° from pointing at a bonded neighbour", "unit_vector": [-0.171, -0.856, -0.489], "for_any_lasting_damage_eV": 28.4, "for_a_vacancy_and_an_interstitial_eV": 28.4}, {"direction": "random direction 2, along [−0.08 −1 −0.75], 33° from pointing at a bonded neighbour", "unit_vector": [-0.061, -0.8, -0.597], "for_any_lasting_damage_eV": 44.8, "for_a_vacancy_and_an_interstitial_eV": 44.8}, {"direction": "random direction 3, along [0.32 −0.48 1], 26° from pointing at a bonded neighbour", "unit_vector": [0.275, -0.418, 0.866], "for_any_lasting_damage_eV": 18.0, "for_a_vacancy_and_an_interstitial_eV": 18.0, "note": "The site that is emptied is one of Al."}, {"direction": "random direction 4, along [1 0.08 0.09], 55° from pointing at a bonded neighbour", "unit_vector": [0.992, 0.084, 0.091], "for_any_lasting_damage_eV": 13.7, "for_a_vacancy_and_an_interstitial_eV": 13.7}, {"direction": "random direction 5, along [0.75 0.4 1], 54° from pointing at a bonded neighbour", "unit_vector": [0.57, 0.306, 0.762], "for_any_lasting_damage_eV": 16.4, "for_a_vacancy_and_an_interstitial_eV": 16.4}, {"direction": "random direction 6, along [0.17 −1 0.01], 48° from pointing at a bonded neighbour", "unit_vector": [0.166, -0.986, 0.014], "for_any_lasting_damage_eV": 16.4, "for_a_vacancy_and_an_interstitial_eV": 16.4}], "structures": {"about": "Lengths are in Å, positions are Cartesian, and atoms are counted from 0.", "primitive_cell": {"symbols": ["Al", "As"], "cell": [[0.0, 2.8381, 2.8381], [2.8381, 0.0, 2.8381], [2.8381, 2.8381, 0.0]], "positions": [[0.0, 0.0, 0.0], [1.4191, 1.4191, 1.4191]]}, "struck_atom_of_the_primitive_cell": 1, "supercell_in_primitive_vectors": [[-5, 2, 2], [-2, 5, -1], [2, 1, -5]], "struck_atom_of_the_supercell": {"number": 1, "starts_at": [15.61, -9.933, -1.419]}}, "run_times": ["a leg of a r²SCAN trajectory in VASP, 129 runs (144 atoms): 205 to 3,679 s each on 32 vCPUs (AMD EPYC, Intel Xeon).", "r²SCAN relaxation after a trajectory, in VASP, 15 runs (144 atoms): 217 to 855 s each on 32 vCPUs (AMD EPYC, Intel Xeon)."]}